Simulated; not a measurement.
{"formula": "TaFeAs", "space_group": "Pnma", "property": "orbital make-up of the electronic states", "method": {"name": "r²SCAN, with Löwdin's projections of the states", "program": "our DFT code", "known_error": "In our tests on 61 crystals, our DFT code and VASP agreed within 0.05 eV on a centre and 1 point on a share nine times in ten, but another choice of orbitals often changes a share by 10 to 60% of itself, and typically moves a centre by 0.1 eV, or by 0.3 for an early metal's d and 0.7 for a metal's p."}, "notes": ["Our DFT code projects the states on free atoms' orbitals, made orthogonal by Löwdin's method, and our own script averages over energy, so counts and shares are approximate.", "A shell's centre is the mean energy of the middle 80% of its filled states, over all its element's atoms, and its marks are the means around their 10% and 90% points. Its count includes its share of the bonds, so a formally empty shell has one too.", "Energies are from the Fermi level, and states are counted down to −12 eV, or −17 for Ta 5d, As 4s and As 4p. A shell may have gaps between its marks, so its centre is a mean and needn't be a level. Weight in a distant band can pull a mark far out, and the centre too.", "Densities of states are of both spins, and are converged to about 5%, except beside narrow peaks and in dips. Those at the Fermi level are averaged over about 0.1 eV, so beside a steep edge they take in its tail.", "The rest of the states lies in shells that aren't named, such as most elements' outer s, or in no orbital, as between the atoms. Most metals' empty p shells aren't projected on, so their neighbours' counts and shares take in part of that weight.", "These states are calculated without spin–orbit coupling, which would split Ta 5d.", "The remaining notes are on the crystal's structure and ground state.", "A real form can lie above another if it is made at high pressure or temperature. DFT can also misrank two forms, as r²SCAN puts rutile above anatase, and hcp Co above bcc.", "r²SCAN puts the magnetic metals Cr, Fe and Co too low in energy beside many of their compounds, so one that has been made can seem unstable, most of all where that element is among its competing phases.", "r²SCAN can give a metal moments that are too large, or that the real one lacks, and can choose the wrong order."], "caution": "The crystal's structure or ground state is in some doubt; see the notes after the results.", "structure": {"cell": {"a": 6.289, "b": 3.715, "c": 7.152}, "sites": [["Ta", "4c", 0.0214, 0.25, 0.1772], ["Fe", "4c", 0.1464, 0.25, 0.565], ["As", "4c", 0.2746, 0.25, 0.8789]], "relaxed_in": "r²SCAN", "starting_structure": "a calculated one from the Materials Project"}, "values": {"filled_shells": {"Ta 5d": {"electrons_per_atom": 4.2, "centre_eV": -3.31, "lower_mark_eV": -8.0, "upper_mark_eV": -0.8}, "Fe 3d": {"electrons_per_atom": 7.0, "centre_eV": -2.18, "lower_mark_eV": -4.7, "upper_mark_eV": -0.6}, "As 4s": {"electrons_per_atom": 1.4, "centre_eV": -13.37, "lower_mark_eV": -14.2, "upper_mark_eV": -10.5}, "As 4p": {"electrons_per_atom": 3.6, "centre_eV": -5.78, "lower_mark_eV": -7.7, "upper_mark_eV": -3.4}}, "states_at_the_fermi_level_per_eV_per_atom": 0.54, "mean_states_per_eV_per_atom_in_ranges_from_the_fermi_level": {"−1.5 to 0 eV": 0.8, "−0.3 to 0 eV": 0.49, "0 to 0.3 eV": 0.51, "0 to 1.5 eV": 0.7}, "shares_at_the_fermi_level_percent": {"Fe 3d": 54, "Ta 5d": 38, "As 4p": 3, "the rest": 5}, "states_at_the_fermi_level_per_eV_per_atom_of_its_element": {"Ta 5d": 0.62, "Fe 3d": 0.88, "As 4s": 0.008, "As 4p": 0.046}}, "ground_state": {"method": "r²SCAN", "program": "our DFT code", "energy_above_hull_meV_per_atom": 160, "magnetic_order": "antiferromagnetic"}, "notes_on_the_results": {"notes": ["Within 1.5 eV of the Fermi level the density of states, per eV and atom and averaged over about 0.1 eV, is highest (1.09) at the lower end of that range. Within 1.5 eV of the Fermi level it is lowest (0.45) at +0.25 eV.", "The remaining notes are on the crystal's structure and ground state.", "Another structure of this formula, one from Alexandria in space group F-43m, lies 107 meV per atom below the crystal.", "In its magnetic order, a distortion shifts atoms by up to 0.01 Å, which is averaged out in the structure that is given."]}, "run_times": {"this_property": ["Our DFT code, r²SCAN single point with density of states (24 atoms, 180 k-points, 990-point k-mesh for the density of states, spin-polarised): 12 min on 16 vCPUs (AMD EPYC)."]}}